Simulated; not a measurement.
{"material": "monolayer HfS₂ on Sn(101)", "family": "contacts to monolayer semiconductors", "design": {"channel": "HfS2", "contact": "Sn", "face": "(101)"}, "system": "monolayer HfS₂ on Sn(101)", "channel": "HfS₂", "contact": "Sn", "contact_structure": "white tin", "contact_face": "(101)", "method": "One unstrained sheet on a slab of the contact, relaxed in r²SCAN+rVV10 by our DFT code, with 0.1 eV of Gaussian smearing, from a structure that the learned potential PET-MAD had chosen and relaxed. The free sheet's HSE06 band edges, with spin–orbit shifts from r²SCAN in VASP, are placed by the electrostatic potential at the sheet's innermost atoms. The values are the cells' weighted mean.", "check_against_measurements": {"summary": "Against published spectra of 18 monolayers on clean conductors (such as those of Bruix et al.), hole barriers were 0.20 eV off (root mean square, and 0.64 at worst), and the change from one channel to another 0.13 eV off, while three monolayer transistors' electron barriers (Xing et al. and Liu et al.) were 0.16 to 0.63 eV under the calculated ones. The change from one contact to another is much less sure: in those spectra it was 0.23 eV off, no better than predicting no change (0.20), and in devices, mostly of thicker flakes that were calculated as one sheet, it was 0.34 eV off against 0.42, a gain that rests on one laboratory's series, with only 5 of 14 large calculated changes measured at half their size or more. One more measured contact gave no result, as its relaxation didn't settle. A later comparison, with one spectrum each of MoSSe, WSSe, PtTe₂, phosphorene, arsenene and PbI₂ (such as that of Sakano et al.), was worse: their hole barriers were 0.38 eV off (0.73 for phosphorene), and a change of channel 0.41 eV, against 0.73 for predicting none. Beyond those, only the dichalcogenides of Mo and W, PtSe₂, InSe and GaSe were compared. The other properties, the metallic compounds and most of the other contacts weren't.", "properties": {"electron barrier": {"bar": "missed, with an error of 0.23 eV in a change of contact in spectra, against 0.20 for predicting no change, though it met the bar in devices and, over all the spectra, for a change of channel", "least_change_taken_as_resolved": "0.45 eV"}, "hole barrier": {"bar": "missed, with an error of 0.23 eV in a change of contact in spectra, against 0.20 for predicting no change, though it met the bar in devices and, over all the spectra, for a change of channel", "least_change_taken_as_resolved": "0.45 eV"}}, "failed": {"a barrier's change between two contacts, against spectra": "an error in a change of 0.23 eV, against a bar of 0.40 and 0.20 for predicting no change, though it beat that against devices"}}, "limits": "This is an ideal, clean and static contact to an undoped sheet, unlike a metal that is evaporated straight onto one. The free sheet's edges are moved rigidly, which leaves out the contact's screening of the gap and the mixing of their states. Barriers read from transistors can be far lower. Only pure Fe, Co and Ni have spin, and no charge density wave is looked for, though a contact's free top layer can relax into one. The sheet can shift one thin slab's work function by up to about 0.3 eV.", "definitions": "The electron barrier is the sheet's conduction edge less the Fermi level, and the hole barrier the Fermi level less its valence edge. The spacing is between the two facing planes of atoms. The work of separation parts the two without letting either relax.", "free_sheet": {"structure": "1T", "lattice_A": [3.633, 3.633], "ionisation_energy_eV": 6.946, "electron_affinity_eV": 4.893}, "values": {"electron_barrier_eV": 0.294, "hole_barrier_eV": 1.759, "work_function_of_slab_underside_eV": 4.379, "vacuum_level_change_on_adding_sheet_eV": 0.749, "rigid_work_of_separation_J_per_m2": 0.379, "spacing_between_outer_planes_A": 2.922}, "cells": [{"contact_thickness": "8 planes", "contact_strains": [-0.0158, -0.0308], "area_A2": 148.61, "weight": 0.5, "values": {"electron_barrier_eV": 0.295, "hole_barrier_eV": 1.758, "work_function_of_slab_underside_eV": 4.352, "vacuum_level_change_on_adding_sheet_eV": 0.769, "rigid_work_of_separation_J_per_m2": 0.401, "spacing_between_outer_planes_A": 2.899}, "largest_force_eV_per_A": 0.004, "structure_from_learned_potential": {"cell_A": [[-3.633, 12.586, 0.0], [-9.083, -9.439, 0.0], [0.0, 0.0, 29.178]], "symbols": ["Hf", "S", "S", "Hf", "S", "S", "Hf", "S", "S", "Hf", "S", "S", "Hf", "S", "S", "Hf", "S", "S", "Hf", "S", "S", "Hf", "S", "S", "Hf", "S", "S", "Hf", "S", "S", "Hf", "S", "S", "Hf", "S", "S", "Hf", "S", "S", "Sn", "Sn", "Sn", "Sn", "Sn", "Sn", "Sn", "Sn", "Sn", "Sn", "Sn", "Sn", "Sn", "Sn", "Sn", "Sn", "Sn", "Sn", "Sn", "Sn", "Sn", "Sn", "Sn", "Sn", "Sn", "Sn", "Sn", "Sn", "Sn", "Sn", "Sn", "Sn", "Sn", "Sn", "Sn", "Sn", "Sn", "Sn", "Sn", "Sn", "Sn", "Sn", "Sn", "Sn", "Sn", "Sn", "Sn", "Sn", "Sn", "Sn", "Sn", "Sn", "Sn", "Sn", "Sn", "Sn", "Sn", "Sn", "Sn", "Sn", "Sn", "Sn", "Sn", "Sn"], "positions_A": [[-12.974, -2.2, 20.727], [-12.981, -0.101, 22.147], [-11.155, -1.147, 19.276], [-14.793, 0.942, 20.716], [-14.794, 3.035, 22.156], [-12.972, 2.003, 19.275], [-16.61, 4.108, 20.75], [-16.611, 6.198, 22.177], [-14.796, 5.144, 19.283], [-11.151, 0.947, 20.733], [-11.164, 3.042, 22.166], [-9.335, 2.002, 19.284], [-12.979, 4.102, 20.746], [-12.975, 6.191, 22.178], [-11.162, 5.139, 19.282], [-14.795, 7.235, 20.749], [-14.798, 9.342, 22.163], [-12.968, 8.278, 19.292], [-9.348, 4.095, 20.748], [-9.33, 6.194, 22.172], [-7.528, 5.132, 19.276], [-11.154, 7.228, 20.754], [-11.162, 9.339, 22.165], [-9.349, 8.281, 19.285], [-12.982, 10.389, 20.743], [-12.978, 12.484, 22.168], [-11.168, 11.448, 19.289], [-5.717, 4.095, 20.744], [-5.704, 6.199, 22.161], [-3.888, 5.129, 19.28], [-7.518, 7.232, 20.73], [-7.524, 9.337, 22.146], [-5.709, 8.285, 19.264], [-9.352, 10.386, 20.738], [-9.341, 12.481, 22.168], [-7.542, 11.446, 19.28], [-11.157, 13.544, 20.752], [-11.161, 15.638, 22.177], [-9.344, 14.586, 19.288], [-8.857, -5.089, 16.327], [-8.591, -0.778, 16.313], [-8.377, 3.571, 16.343], [-4.525, -4.675, 16.384], [-4.283, -0.396, 16.343], [-4.08, 3.972, 16.288], [-3.821, 8.301, 16.354], [0.028, -0.006, 16.38], [-5.805, 6.27, 15.533], [-5.569, 10.573, 15.512], [-1.718, 2.284, 15.59], [-10.573, -2.809, 15.519], [-10.35, 1.523, 15.54], [-10.104, 5.867, 15.557], [-6.24, -2.418, 15.51], [-6.044, 1.896, 15.574], [-7.828, -4.043, 13.557], [-7.601, 0.283, 13.557], [-7.374, 4.61, 13.557], [-3.514, -3.65, 13.557], [-3.286, 0.677, 13.557], [-3.059, 5.003, 13.557], [-2.832, 9.33, 13.557], [-8.055, -8.369, 13.557], [-4.845, 7.237, 12.742], [-0.985, -1.022, 12.742], [-9.841, -6.135, 12.742], [-9.614, -1.809, 12.742], [-9.387, 2.517, 12.742], [-5.526, -5.742, 12.742], [-5.299, -1.416, 12.742], [-5.072, 2.911, 12.742], [-6.8, -2.973, 10.612], [-6.573, 1.353, 10.612], [-6.346, 5.68, 10.612], [-2.485, -2.58, 10.612], [-2.258, 1.747, 10.612], [-2.031, 6.073, 10.612], [-10.887, 0.96, 10.612], [-7.027, -7.299, 10.612], [-3.817, 8.307, 9.756], [-9.04, -9.392, 9.756], [-8.813, -5.065, 9.756], [-8.586, -0.739, 9.756], [-8.359, 3.587, 9.756], [-4.498, -4.672, 9.756], [-4.271, -0.346, 9.756], [-4.044, 3.981, 9.756], [-5.772, -1.903, 7.759], [-5.545, 2.423, 7.759], [-5.318, 6.75, 7.759], [-1.457, -1.51, 7.759], [-1.23, 2.817, 7.759], [-10.086, -2.296, 7.759], [-9.859, 2.03, 7.759], [-5.999, -6.229, 7.759], [-2.789, 9.377, 7.0], [-8.012, -8.322, 7.0], [-7.785, -3.995, 7.0], [-7.558, 0.331, 7.0], [-7.331, 4.657, 7.0], [-3.47, -3.602, 7.0], [-3.243, 0.724, 7.0], [-3.016, 5.051, 7.0]]}, "structure_after_dft": {"cell_A": [[-3.633, 12.586, 0.0], [-9.083, -9.439, 0.0], [0.0, 0.0, 29.178]], "symbols": ["Hf", "S", "S", "Hf", "S", "S", "Hf", "S", "S", "Hf", "S", "S", "Hf", "S", "S", "Hf", "S", "S", "Hf", "S", "S", "Hf", "S", "S", "Hf", "S", "S", "Hf", "S", "S", "Hf", "S", "S", "Hf", "S", "S", "Hf", "S", "S", "Sn", "Sn", "Sn", "Sn", "Sn", "Sn", "Sn", "Sn", "Sn", "Sn", "Sn", "Sn", "Sn", "Sn", "Sn", "Sn", "Sn", "Sn", "Sn", "Sn", "Sn", "Sn", "Sn", "Sn", "Sn", "Sn", "Sn", "Sn", "Sn", "Sn", "Sn", "Sn", "Sn", "Sn", "Sn", "Sn", "Sn", "Sn", "Sn", "Sn", "Sn", "Sn", "Sn", "Sn", "Sn", "Sn", "Sn", "Sn", "Sn", "Sn", "Sn", "Sn", "Sn", "Sn", "Sn", "Sn", "Sn", "Sn", "Sn", "Sn", "Sn", "Sn", "Sn", "Sn"], "positions_A": [[-12.968, -2.199, 20.637], [-12.978, -0.106, 22.069], [-11.153, -1.14, 19.18], [-14.788, 0.943, 20.636], [-14.79, 3.033, 22.078], [-12.969, 2.01, 19.183], [-16.612, 4.108, 20.681], [-16.608, 6.202, 22.1], [-14.797, 5.141, 19.201], [-11.153, 0.946, 20.65], [-11.157, 3.041, 22.084], [-9.329, 2.001, 19.195], [-12.976, 4.104, 20.671], [-12.973, 6.194, 22.097], [-11.163, 5.141, 19.191], [-14.792, 7.234, 20.659], [-14.797, 9.345, 22.069], [-12.963, 8.276, 19.193], [-9.344, 4.094, 20.659], [-9.331, 6.193, 22.085], [-7.525, 5.132, 19.18], [-11.152, 7.231, 20.667], [-11.16, 9.34, 22.079], [-9.342, 8.288, 19.192], [-12.973, 10.389, 20.656], [-12.98, 12.481, 22.09], [-11.168, 11.455, 19.193], [-5.713, 4.091, 20.656], [-5.701, 6.2, 22.069], [-3.884, 5.122, 19.178], [-7.516, 7.236, 20.65], [-7.522, 9.336, 22.07], [-5.709, 8.293, 19.175], [-9.343, 10.387, 20.654], [-9.343, 12.479, 22.091], [-7.54, 11.456, 19.188], [-11.161, 13.541, 20.677], [-11.158, 15.64, 22.097], [-9.341, 14.581, 19.206], [-8.876, -5.092, 16.287], [-8.608, -0.788, 16.278], [-8.418, 3.546, 16.26], [-4.543, -4.695, 16.324], [-4.299, -0.425, 16.299], [-4.11, 3.947, 16.247], [-3.85, 8.277, 16.296], [0.004, -0.014, 16.326], [-5.824, 6.239, 15.581], [-5.586, 10.551, 15.561], [-1.742, 2.291, 15.631], [-10.591, -2.817, 15.568], [-10.383, 1.491, 15.592], [-10.136, 5.858, 15.602], [-6.271, -2.436, 15.562], [-6.071, 1.875, 15.635], [-7.828, -4.043, 13.532], [-7.601, 0.283, 13.532], [-7.374, 4.61, 13.532], [-3.514, -3.65, 13.532], [-3.286, 0.677, 13.532], [-3.059, 5.003, 13.532], [-2.832, 9.33, 13.532], [-8.055, -8.369, 13.532], [-4.845, 7.237, 12.828], [-0.985, -1.022, 12.828], [-9.841, -6.135, 12.828], [-9.614, -1.809, 12.828], [-9.387, 2.517, 12.828], [-5.526, -5.742, 12.828], [-5.299, -1.416, 12.828], [-5.072, 2.911, 12.828], [-6.8, -2.973, 10.664], [-6.573, 1.353, 10.664], [-6.346, 5.68, 10.664], [-2.485, -2.58, 10.664], [-2.258, 1.747, 10.664], [-2.031, 6.073, 10.664], [-10.887, 0.96, 10.664], [-7.027, -7.299, 10.664], [-3.817, 8.307, 9.865], [-9.04, -9.392, 9.865], [-8.813, -5.065, 9.865], [-8.586, -0.739, 9.865], [-8.359, 3.587, 9.865], [-4.498, -4.672, 9.865], [-4.271, -0.346, 9.865], [-4.044, 3.981, 9.865], [-5.772, -1.903, 7.832], [-5.545, 2.423, 7.832], [-5.318, 6.75, 7.832], [-1.457, -1.51, 7.832], [-1.23, 2.817, 7.832], [-10.086, -2.296, 7.832], [-9.859, 2.03, 7.832], [-5.999, -6.229, 7.832], [-2.789, 9.377, 7.14], [-8.012, -8.322, 7.14], [-7.785, -3.995, 7.14], [-7.558, 0.331, 7.14], [-7.331, 4.657, 7.14], [-3.47, -3.602, 7.14], [-3.243, 0.724, 7.14], [-3.016, 5.051, 7.14]]}}, {"contact_thickness": "10 planes", "contact_strains": [-0.0158, -0.0308], "area_A2": 148.61, "weight": 0.5, "values": {"electron_barrier_eV": 0.293, "hole_barrier_eV": 1.761, "work_function_of_slab_underside_eV": 4.405, "vacuum_level_change_on_adding_sheet_eV": 0.729, "rigid_work_of_separation_J_per_m2": 0.357, "spacing_between_outer_planes_A": 2.946}, "largest_force_eV_per_A": 0.026, "structure_from_learned_potential": {"cell_A": [[-3.633, 12.586, 0.0], [-9.083, -9.439, 0.0], [0.0, 0.0, 31.98]], "symbols": ["Hf", "S", "S", "Hf", "S", "S", "Hf", "S", "S", "Hf", "S", "S", "Hf", "S", "S", "Hf", "S", "S", "Hf", "S", "S", "Hf", "S", "S", "Hf", "S", "S", "Hf", "S", "S", "Hf", "S", "S", "Hf", "S", "S", "Hf", "S", "S", "Sn", "Sn", "Sn", "Sn", "Sn", "Sn", "Sn", "Sn", "Sn", "Sn", "Sn", "Sn", "Sn", "Sn", "Sn", "Sn", "Sn", "Sn", "Sn", "Sn", "Sn", "Sn", "Sn", "Sn", "Sn", "Sn", "Sn", "Sn", "Sn", "Sn", "Sn", "Sn", "Sn", "Sn", "Sn", "Sn", "Sn", "Sn", "Sn", "Sn", "Sn", "Sn", "Sn", "Sn", "Sn", "Sn", "Sn", "Sn", "Sn", "Sn", "Sn", "Sn", "Sn", "Sn", "Sn", "Sn", "Sn", "Sn", "Sn", "Sn", "Sn", "Sn", "Sn", "Sn", "Sn", "Sn", "Sn", "Sn", "Sn", "Sn", "Sn", "Sn", "Sn", "Sn", "Sn", "Sn", "Sn", "Sn", "Sn", "Sn"], "positions_A": [[-15.652, -3.809, 23.529], [-15.667, -1.715, 24.965], [-13.835, -2.753, 22.081], [-17.481, -0.653, 23.546], [-17.477, 1.434, 24.978], [-15.663, 0.384, 22.082], [-19.299, 2.477, 23.55], [-19.3, 4.585, 24.964], [-17.47, 3.519, 22.091], [-13.851, -0.66, 23.55], [-13.831, 1.438, 24.973], [-12.03, 0.376, 22.078], [-15.656, 2.47, 23.556], [-15.664, 4.581, 24.966], [-13.85, 3.524, 22.084], [-17.483, 5.633, 23.546], [-17.482, 7.729, 24.968], [-15.671, 6.692, 22.091], [-12.018, 2.475, 23.533], [-12.025, 4.582, 24.945], [-10.21, 3.528, 22.062], [-13.855, 5.631, 23.54], [-13.843, 7.725, 24.969], [-12.048, 6.69, 22.076], [-15.659, 8.788, 23.554], [-15.664, 10.882, 24.98], [-13.847, 9.83, 22.088], [-8.391, 2.483, 23.527], [-8.399, 4.584, 24.943], [-6.572, 3.535, 22.076], [-10.212, 5.626, 23.514], [-10.213, 7.717, 24.953], [-8.392, 6.689, 22.069], [-12.03, 8.792, 23.55], [-12.03, 10.879, 24.978], [-10.216, 9.828, 22.081], [-13.853, 11.924, 23.547], [-13.837, 14.029, 24.963], [-12.025, 12.956, 22.078], [-8.806, -5.114, 19.178], [-8.623, -0.739, 19.111], [-8.354, 3.587, 19.193], [-4.505, -4.732, 19.226], [-4.322, -0.368, 19.155], [-4.031, 3.953, 19.149], [-3.83, 8.292, 19.173], [0.013, 0.051, 19.229], [-5.813, 6.235, 18.366], [-5.568, 10.583, 18.389], [-1.699, 2.296, 18.335], [-10.592, -2.839, 18.415], [-10.354, 1.553, 18.36], [-10.108, 5.845, 18.334], [-6.274, -2.454, 18.438], [-6.032, 1.912, 18.346], [-7.828, -4.043, 16.374], [-7.601, 0.283, 16.374], [-7.374, 4.61, 16.374], [-3.514, -3.65, 16.374], [-3.286, 0.677, 16.374], [-3.059, 5.003, 16.374], [-2.832, 9.33, 16.374], [-8.055, -8.369, 16.374], [-4.845, 7.237, 15.569], [-0.985, -1.022, 15.569], [-9.841, -6.135, 15.569], [-9.614, -1.809, 15.569], [-9.387, 2.517, 15.569], [-5.526, -5.742, 15.569], [-5.299, -1.416, 15.569], [-5.072, 2.911, 15.569], [-6.8, -2.973, 13.501], [-6.573, 1.353, 13.501], [-6.346, 5.68, 13.501], [-2.485, -2.58, 13.501], [-2.258, 1.747, 13.501], [-2.031, 6.073, 13.501], [-10.887, 0.96, 13.501], [-7.027, -7.299, 13.501], [-3.817, 8.307, 12.685], [-9.04, -9.392, 12.685], [-8.813, -5.065, 12.685], [-8.586, -0.739, 12.685], [-8.359, 3.587, 12.685], [-4.498, -4.672, 12.685], [-4.271, -0.346, 12.685], [-4.044, 3.981, 12.685], [-5.772, -1.903, 10.585], [-5.545, 2.423, 10.585], [-5.318, 6.75, 10.585], [-1.457, -1.51, 10.585], [-1.23, 2.817, 10.585], [-10.086, -2.296, 10.585], [-9.859, 2.03, 10.585], [-5.999, -6.229, 10.585], [-2.789, 9.377, 9.775], [-8.012, -8.322, 9.775], [-7.785, -3.995, 9.775], [-7.558, 0.331, 9.775], [-7.331, 4.657, 9.775], [-3.47, -3.602, 9.775], [-3.243, 0.724, 9.775], [-3.016, 5.051, 9.775], [-4.744, -0.833, 7.759], [-4.517, 3.493, 7.759], [-4.29, 7.82, 7.759], [-0.429, -0.44, 7.759], [-9.285, -5.553, 7.759], [-9.058, -1.226, 7.759], [-8.831, 3.1, 7.759], [-4.971, -5.16, 7.759], [-10.844, 1.008, 7.0], [-6.984, -7.252, 7.0], [-6.757, -2.925, 7.0], [-6.53, 1.401, 7.0], [-6.302, 5.727, 7.0], [-2.442, -2.532, 7.0], [-2.215, 1.794, 7.0], [-1.988, 6.121, 7.0]]}, "structure_after_dft": {"cell_A": [[-3.633, 12.586, 0.0], [-9.083, -9.439, 0.0], [0.0, 0.0, 31.98]], "symbols": ["Hf", "S", "S", "Hf", "S", "S", "Hf", "S", "S", "Hf", "S", "S", "Hf", "S", "S", "Hf", "S", "S", "Hf", "S", "S", "Hf", "S", "S", "Hf", "S", "S", "Hf", "S", "S", "Hf", "S", "S", "Hf", "S", "S", "Hf", "S", "S", "Sn", "Sn", "Sn", "Sn", "Sn", "Sn", "Sn", "Sn", "Sn", "Sn", "Sn", "Sn", "Sn", "Sn", "Sn", "Sn", "Sn", "Sn", "Sn", "Sn", "Sn", "Sn", "Sn", "Sn", "Sn", "Sn", "Sn", "Sn", "Sn", "Sn", "Sn", "Sn", "Sn", "Sn", "Sn", "Sn", "Sn", "Sn", "Sn", "Sn", "Sn", "Sn", "Sn", "Sn", "Sn", "Sn", "Sn", "Sn", "Sn", "Sn", "Sn", "Sn", "Sn", "Sn", "Sn", "Sn", "Sn", "Sn", "Sn", "Sn", "Sn", "Sn", "Sn", "Sn", "Sn", "Sn", "Sn", "Sn", "Sn", "Sn", "Sn", "Sn", "Sn", "Sn", "Sn", "Sn", "Sn", "Sn", "Sn", "Sn"], "positions_A": [[-15.659, -3.813, 23.528], [-15.661, -1.714, 24.962], [-13.835, -2.759, 22.073], [-17.481, -0.655, 23.546], [-17.479, 1.43, 24.985], [-15.661, 0.39, 22.081], [-19.297, 2.482, 23.555], [-19.297, 4.588, 24.977], [-17.472, 3.528, 22.098], [-13.848, -0.663, 23.542], [-13.84, 1.43, 24.979], [-12.023, 0.382, 22.079], [-15.659, 2.478, 23.561], [-15.659, 4.583, 24.983], [-13.846, 3.531, 22.096], [-17.472, 5.633, 23.561], [-17.483, 7.737, 24.98], [-15.668, 6.684, 22.093], [-12.024, 2.48, 23.553], [-12.02, 4.581, 24.972], [-10.21, 3.527, 22.077], [-13.84, 5.627, 23.553], [-13.845, 7.733, 24.975], [-12.042, 6.685, 22.082], [-15.665, 8.781, 23.55], [-15.663, 10.88, 24.978], [-13.844, 9.831, 22.082], [-8.389, 2.484, 23.547], [-8.395, 4.584, 24.968], [-6.57, 3.531, 22.082], [-10.205, 5.624, 23.525], [-10.211, 7.722, 24.957], [-8.394, 6.681, 22.069], [-12.034, 8.789, 23.553], [-12.03, 10.878, 24.985], [-10.215, 9.833, 22.084], [-13.85, 11.922, 23.548], [-13.84, 14.026, 24.973], [-12.02, 12.962, 22.084], [-8.818, -5.111, 19.134], [-8.639, -0.761, 19.103], [-8.354, 3.59, 19.157], [-4.504, -4.702, 19.153], [-4.312, -0.36, 19.122], [-4.047, 3.953, 19.124], [-3.846, 8.288, 19.137], [0.043, 0.061, 19.167], [-5.807, 6.241, 18.331], [-5.553, 10.597, 18.349], [-1.707, 2.302, 18.318], [-10.602, -2.822, 18.372], [-10.33, 1.551, 18.324], [-10.1, 5.848, 18.316], [-6.272, -2.416, 18.377], [-6.032, 1.921, 18.32], [-7.828, -4.043, 16.379], [-7.601, 0.283, 16.379], [-7.374, 4.61, 16.379], [-3.514, -3.65, 16.379], [-3.286, 0.677, 16.379], [-3.059, 5.003, 16.379], [-2.832, 9.33, 16.379], [-8.055, -8.369, 16.379], [-4.845, 7.237, 15.525], [-0.985, -1.022, 15.525], [-9.841, -6.135, 15.525], [-9.614, -1.809, 15.525], [-9.387, 2.517, 15.525], [-5.526, -5.742, 15.525], [-5.299, -1.416, 15.525], [-5.072, 2.911, 15.525], [-6.8, -2.973, 13.464], [-6.573, 1.353, 13.464], [-6.346, 5.68, 13.464], [-2.485, -2.58, 13.464], [-2.258, 1.747, 13.464], [-2.031, 6.073, 13.464], [-10.887, 0.96, 13.464], [-7.027, -7.299, 13.464], [-3.817, 8.307, 12.707], [-9.04, -9.392, 12.707], [-8.813, -5.065, 12.707], [-8.586, -0.739, 12.707], [-8.359, 3.587, 12.707], [-4.498, -4.672, 12.707], [-4.271, -0.346, 12.707], [-4.044, 3.981, 12.707], [-5.772, -1.903, 10.624], [-5.545, 2.423, 10.624], [-5.318, 6.75, 10.624], [-1.457, -1.51, 10.624], [-1.23, 2.817, 10.624], [-10.086, -2.296, 10.624], [-9.859, 2.03, 10.624], [-5.999, -6.229, 10.624], [-2.789, 9.377, 9.764], [-8.012, -8.322, 9.764], [-7.785, -3.995, 9.764], [-7.558, 0.331, 9.764], [-7.331, 4.657, 9.764], [-3.47, -3.602, 9.764], [-3.243, 0.724, 9.764], [-3.016, 5.051, 9.764], [-4.744, -0.833, 7.799], [-4.517, 3.493, 7.799], [-4.29, 7.82, 7.799], [-0.429, -0.44, 7.799], [-9.285, -5.553, 7.799], [-9.058, -1.226, 7.799], [-8.831, 3.1, 7.799], [-4.971, -5.16, 7.799], [-10.844, 1.008, 7.02], [-6.984, -7.252, 7.02], [-6.757, -2.925, 7.02], [-6.53, 1.401, 7.02], [-6.302, 5.727, 7.02], [-2.442, -2.532, 7.02], [-2.215, 1.794, 7.02], [-1.988, 6.121, 7.02]]}}], "run_times": ["starting structure from the learned potential PET-MAD, 2 runs (103 to 119 atoms): 31 to 48 s each on 16 vCPUs (AMD EPYC).", "r²SCAN+rVV10 relaxation in our DFT code, 2 runs (103 to 119 atoms): 369 to 524 s each on 60 vCPUs (AMD EPYC).", "r²SCAN+rVV10 single point in our DFT code, 2 runs (103 to 119 atoms): 156 to 235 s each on 60 vCPUs (AMD EPYC, Intel Xeon).", "r²SCAN+rVV10 single points on the whole and its two parts in our DFT code, 2 runs (103 to 119 atoms): 391 to 405 s each on 60 vCPUs (Intel Xeon)."]}